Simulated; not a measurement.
{"formula": "Ca5Ni4", "space_group": "C2/m", "property": "plasma frequency and Fermi velocity", "method": {"name": "r²SCAN", "program": "The DFT code and BoltzTraP2 26.3.1", "known_error": "In our tests on 28 metals, its plasma frequencies missed the measured ones by 13% in the median and were mostly too high, most of all in the magnets Fe and FeSn, at 1.7 and 2.6 times the measured."}, "notes": ["BoltzTraP2 interpolated the bands from 2017 irreducible k-points. The sums over the Fermi surface are at 300 K, without spin–orbit coupling. The plasma frequency is Drude's, unscreened. All electrons are taken to have one mean free path λ, which isn't calculated. Correlations that make electrons heavier are left out."], "structure": {"cell": {"a": 10.719, "b": 4.222, "c": 9.728, "beta": 110.44}, "sites": [["Ca", "2a", 0, 0, 0], ["Ca", "4i", 0.1092, 0, 0.398], ["Ca", "4i", 0.2359, 0, 0.8203], ["Ni", "4i", 0.4186, 0, 0.387], ["Ni", "4i", 0.4534, 0, 0.1702]], "relaxed_in": "r²SCAN", "starting_structure": "a calculated one from the Alexandria database"}, "values": {"plasma_frequency_eV": 2.8, "rms_fermi_velocity_1e5_m_per_s": 3.68, "resistivity_times_mean_free_path_1e-16_ohm_m2": 25.3, "lowest_plasma_frequency_eV": 2.44, "highest_plasma_frequency_eV": 3.23, "resistivity_times_mean_free_path_along_best_axis_1e-16_ohm_m2": 18.4, "resistivity_times_mean_free_path_along_worst_axis_1e-16_ohm_m2": 34.6}, "ground_state": {"method": "r²SCAN", "program": "dft", "energy_above_hull_meV_per_atom": 76, "magnetic_order": "none"}, "notes_on_the_results": {"notes": ["The plasma frequency is 3.23 eV at 3° from c, 2.66 at 3° from the normal to the bc plane and 2.44 along b, with a root mean square of 2.80. On their own k-mesh, these sums have 0.51 states per eV and atom at the Fermi level.", "The resistivity times λ is 18.4 × 10⁻¹⁶ Ω m² at 5° from c, 28.1 at 5° from the normal to the bc plane and 34.6 along b, with a harmonic mean of 25.3."]}, "run_times": {"this_property": ["r²SCAN single point with band energies, 8 runs (9 atoms, 240 k-points): from 12 s (bands at 111 k-points) to 29 s (bands at 1,008 k-points) on 16 vCPUs (AMD EPYC), summing to 2.8 min.", "BoltzTraP2, band interpolation and Boltzmann transport, 4 runs (9 atoms, 6 bands): from 3 s (111 irreducible k-points) to 16 s (2,017 irreducible k-points) on 4 vCPUs (Intel Xeon), summing to 27 s.", "Together these used 46 vCPU-minutes."]}}